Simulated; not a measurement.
{"formula": "TlCl", "space_group": "Pm-3m", "property": "the elastic constants, and the bulk, shear and Young's moduli, in HSE06", "method": {"name": "small strains in HSE06, starting from the crystal as relaxed in HSE06", "program": "dft", "run_in": "HSE06", "as_run": ["The DFT code strained the relaxed crystal in HSE06. Its stresses are corrected for a coarse k-mesh by runs of r²SCAN."], "in_general": "The crystal is relaxed in HSE06, with D3 dispersion if its ground state is in HSE06+D3 or has layers, chains or molecules, and strained slightly along each independent direction, in its magnetic order. Each cell's atoms are relaxed on a coarse k-mesh, and r²SCAN's change of stress on a fine one corrects for that, except in magnetic, correlated or nearly gapless insulators. The moduli are Hill's means at 0 K. The DFT code relaxes the crystal and each strained cell's atoms, and gives the stresses. Our own scripts combine them and fit the constants."}, "notes": ["The DFT code strained the relaxed crystal in HSE06. Its stresses are corrected for a coarse k-mesh by runs of r²SCAN."], "structure": {"cell": {"a": 3.882}, "sites": [["Tl", "1a", 0, 0, 0], ["Cl", "1b", 0.5, 0.5, 0.5]], "relaxed_in": "HSE06", "starting_structure": "a measured one from the Crystallography Open Database"}, "values": {"bulk_modulus_in_HSE06_in_GPa": 23, "shear_modulus_in_HSE06_in_GPa": 8, "Young's_modulus_in_HSE06_in_GPa": 23}, "notes_on_the_results": {"notes": ["Elastic constants in GPa (atoms relaxed under strains of about 1%): C₁₁ = 41.8, C₁₂ = 13.6, C₄₄ = 5.9.", "A polycrystal, by Hill's mean: bulk modulus 23.0 GPa, shear modulus 8.5 GPa, Young's modulus 22.6 GPa, Poisson's ratio 0.34.", "Held at the hybrid's lattice and not its own, and with its atoms relaxed, r²SCAN gives a bulk modulus of 23.7 GPa and a shear modulus of 9.5 GPa."]}, "run_times": {"this_calculation": ["r²SCAN relaxation in a fixed cell for the elastic constants, 3 runs (2 atoms, 500 k-points, 1 step): 1 to 3 s each on 4 vCPUs (Intel Xeon), summing to 7 s.", "HSE06 relaxation in a fixed cell for the elastic constants, 2 runs (2 atoms, 5×5×5 k-mesh, 1 step): 5 to 6 s each on 16 vCPUs (Intel Xeon).", "r²SCAN single point for the elastic constants, 4 runs (2 atoms): from 1 s (5×5×5 k-mesh) to 13 s (500 k-points) on 4 vCPUs (Intel Xeon), summing to 33 s.", "Together these used 5.6 vCPU-minutes."]}}